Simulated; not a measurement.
{"material": "amorphous P₀.₈Hf₀.₂O₁.₇₅N₀.₄₄ on 3C-SiC", "family": "amorphous insulators on silicon, germanium and other cubic channels", "design": {"channel": "3C-SiC", "host": "P", "guest": "Hf", "share": 0.2, "nitrogen": 0.2}, "what": "band alignment of amorphous P₀.₈Hf₀.₂O₁.₇₅N₀.₄₄ and 3C-SiC(001), as the mean of 10 stacks", "method": "A stack is periodic, with two abrupt interfaces on 3C-SiC(001), and has no native oxide, interlayer, hydrogen or fixed charge. Both of the channel's faces end in Si. The insulator has just enough extra anions to take the electrons of the faces' cut bonds. The insulator was melted and quenched between the faces by the learned potential PET-MAD, with every mass set to 25 u, under restraints that keep the channel whole, its back bonds free of anions, the anions apart and the film unpolarised. Then r²SCAN relaxed it for up to about eight steps at one k-point, with the channel's inner planes held, and lined up the two sides by the potentials at their atoms. The insulator's edges are medians over 4 cells of the glass alone, which PET-MAD quenched and r²SCAN relaxed. They are from PBE0 with 1/ε∞ of exact exchange, in one snapshot of PET-MAD's zero-point and 300 K vibrations. The channel's edges are HSE06's at r²SCAN's lattice, with the valence edge raised as spin–orbit coupling raises r²SCAN's. The code is our DFT code, but for the channel's lattice and spin–orbit shift and the glass's ε∞, which are VASP's. The optical permittivity is from r²SCAN in VASP.", "check_against_measurements": {"summary": "This method failed its check, against internal photoemission from one group on 12 channels and photoemission from seven groups on silicon. Between channels, a change in the insulator's conduction edge over the channel's valence edge was 0.68 eV off (root mean square), where 0.5 was allowed and predicting no change gives 0.70. A change of insulator was 0.69 eV off for electrons, against 0.64, and 0.87 for holes, against 0.92. Without silica, both were about twice as far off as predicting no change. Against internal photoemission, the conduction edges of insulators other than silica lay 0.5 eV too low on silicon, on average, and 0.5 eV too high on germanium. Barriers for holes were 0.7 eV too high on average, and Al₂O₃'s and HfO₂'s on silicon 0.9 to 2.3 eV too high. Nine of the alloy channels weren't compared, SiGe among them. The channel's gap, which the barrier for electrons subtracts, is unchecked, as are the density, the permittivity and the bonds.", "properties": {}}, "caveats": ["The potential feels no long-range field, and it sets where the ions near the interface end up, and so the interface's dipole. Melting eight pairs again in r²SCAN moved their mean barriers by up to 0.7 eV, and the standard errors leave that out.", "A stack has a gap if r²SCAN gives it over 0.3 eV at its one k-point. The others are averaged in, and the mean is unsound if they are the majority.", "By our own rule, a cell is partly crystallised if its cations' strongest Bragg peak is over half a perfect crystal's. Glassy ones have 0.15 to 0.4 of it, and some lie between.", "The hybrid's gaps of these glasses can miss those of real films by about 2 eV either way. Silica's is 9.9 eV against a measured 8.9 (Afanas'ev and Stesmans, 2000)."], "percent_of_stacks_with_a_gap": 10.0, "channel_gap_ev": 2.221, "values": {"electron_barrier_ev": null, "hole_barrier_ev": null, "insulator_gap_ev": 7.768, "density_g_cm3": 3.095, "optical_permittivity": 2.506}, "standard_errors_of_sampling": {"electron_barrier_ev": 0.156, "hole_barrier_ev": 0.322, "insulator_gap_ev": 0.273, "density_g_cm3": 0.088, "optical_permittivity": 0.063}, "standard_deviation_between_stacks_ev": 0.476, "with_the_glass_edges_from": {"r2scan": {"electron_barrier_ev": null, "hole_barrier_ev": null}, "hse06": {"electron_barrier_ev": null, "hole_barrier_ev": null}, "dielectric_dependent_pbe0_at_rest": {"electron_barrier_ev": null, "hole_barrier_ev": null}}, "partly_crystallised_but_counted_with_the_rest": {"stacks": "0 of 10", "cells_of_the_glass": "0 of 4"}, "definitions": "The barrier for holes is the channel's valence edge less the insulator's, and that for electrons is the insulator's conduction edge less the channel's. By our own rule, the glass's valence edge passes over one filled level for every 20 anions, which in oxides usually puts it 0.2 to 0.7 eV under the highest, and with nitrogen can put it further. Its conduction edge passes over up to as many empty levels that are spread over fewer than ten atoms.", "notes_on_the_results": {"why_null": "Most of this design's stacks have no gap, so charge can cross their interfaces and pin the line-up. The mean barriers are left null, as are those of each stack with no gap."}, "run_times": ["r²SCAN and HSE06 on the channel's crystal in our DFT code (8 atoms): 9 s on 16 vCPUs (AMD EPYC).", "melt, quench and vibrations of the glass with PET-MAD, 6 runs (111 atoms): 1,717 to 2,786 s each on 4 vCPUs (AMD EPYC).", "r²SCAN relaxation of the glass in our DFT code, 4 runs (111 atoms): 376 to 580 s each on 16 vCPUs (AMD EPYC).", "levels of the glass in our DFT code, once with HSE06 and twice with dielectric-dependent PBE0, 4 runs (111 atoms): 298 to 375 s each on 16 vCPUs (AMD EPYC, Intel Xeon).", "r²SCAN relaxation of the glass in our DFT code, with no result, 2 runs: 558 to 807 s each on 16 vCPUs (AMD EPYC).", "melt and quench of the insulator on the channel with PET-MAD, 10 runs (244 atoms): 829 to 1,654 s each on 16 vCPUs (AMD EPYC, Intel Xeon).", "r²SCAN relaxation of the stack in our DFT code, 10 runs (244 atoms): 167 to 463 s each on 16 vCPUs (AMD EPYC, Intel Xeon)."]}